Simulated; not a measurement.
{"formula": "Na3Tl3SnO8", "space_group": "R-3m", "property": "orbital make-up of the electronic states", "method": {"name": "r²SCAN, with Löwdin's projections of the states", "program": "our DFT code", "known_error": "In our tests on 61 crystals, our DFT code and VASP agreed within 0.05 eV on a centre and 1 point on a share nine times in ten, but another choice of orbitals often changes a share by 10 to 60% of itself, and typically moves a centre by 0.1 eV, or by 0.3 for an early metal's d and 0.7 for a metal's p."}, "notes": ["Our DFT code projects the states on free atoms' orbitals, made orthogonal by Löwdin's method, and our own script averages over energy, so counts and shares are approximate.", "A shell's centre is the mean energy of the middle 80% of its filled states, over all its element's atoms, and its marks are the means around their 10% and 90% points. Its count includes its share of the bonds, so a formally empty shell has one too.", "What a shell has below the lowest energy that is counted, as in the 2s bands of N, O and F, is left out, so its count can be short.", "Energies are from the valence-band top, and states are counted down to −12 eV, or −17 for Tl 6s and Sn 5s. A shell may have gaps between its marks, so its centre is a mean and needn't be a level. Weight in a distant band can pull a mark far out, and the centre too.", "The shares of the highest filled and the lowest empty state are means over any states that are degenerate with them. Those within 0.3 eV can differ, since a flatter band nearby can outweigh that state.", "These states are calculated without spin–orbit coupling, which would split Sn 5p and Tl 6p.", "The remaining notes are on the crystal's structure and ground state.", "The gap of an oxide of Zn, Cd, In or tetravalent Sn in r²SCAN is often half the real one."], "caution": "Some of these results are doubtful; see the notes after them.", "structure": {"cell": {"a": 6.65, "c": 16.575}, "sites": [["Na", "9d", 0.5, 0, 0.5], ["Tl", "9e", 0.5, 0, 0], ["Sn", "3a", 0, 0, 0], ["O", "6c", 0, 0, 0.2598], ["O", "18h", 0.1517, 0.8483, 0.0694]], "relaxed_in": "r²SCAN", "starting_structure": "a calculated one from the Alexandria database"}, "values": {"filled_shells": {"Tl 6s": {"electrons_per_atom": 0.8, "centre_eV": -4.93, "lower_mark_eV": -5.6, "upper_mark_eV": -4.4}, "Tl 6p": {"electrons_per_atom": 0.7, "centre_eV": -2.55, "lower_mark_eV": -4.5, "upper_mark_eV": -1.2}, "Sn 5s": {"electrons_per_atom": 0.7, "centre_eV": -5.51, "lower_mark_eV": -5.7, "upper_mark_eV": -4.5}, "Sn 5p": {"electrons_per_atom": 0.9, "centre_eV": -2.99, "lower_mark_eV": -4.6, "upper_mark_eV": -2.0}, "O 2p": {"electrons_per_atom": 5.0, "centre_eV": -1.69, "lower_mark_eV": -4.5, "upper_mark_eV": -0.3}}, "shares_within_0.3_eV_of_the_valence_band_top_percent": {"O 2p": 93, "the rest": 6}, "shares_within_0.3_eV_of_the_conduction_band_bottom_percent": {"O 2p": 30, "Tl 6s": 23, "Sn 5s": 1, "Tl 6p": 1, "the rest": 45}, "shares_of_the_highest_filled_state_percent": {"O 2p": 94, "the rest": 6}, "shares_of_the_lowest_empty_state_percent": {"O 2p": 26, "Tl 6s": 22, "Sn 5s": 1, "the rest": 50}}, "ground_state": {"method": "r²SCAN", "program": "our DFT code", "energy_above_hull_meV_per_atom": 22, "magnetic_order": "none"}, "notes_on_the_results": {"notes": ["The rest of the states lies in shells that aren't named, such as most elements' outer s, or in no orbital, as between the atoms. At the conduction-band bottom it is so large that the named shells are a poor description. Most metals' empty p shells aren't projected on, so their neighbours' counts and shares take in part of that weight."]}, "run_times": {"this_property": ["Our DFT code, r²SCAN single point with density of states (15 atoms, 5×5×5 k-mesh, 10×10×10 k-mesh for the density of states): 19 s on 16 vCPUs (Intel Xeon)."]}}